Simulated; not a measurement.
{"formula": "FeRu4Al5", "space_group": "P4/mmm", "property": "magnetic moments under pressure", "method": {"name": "r²SCAN, from cells of slightly less and more volume with the shape and atoms relaxed, at 0 K", "program": "dft", "known_error": "In our tests of r²SCAN on three strongly magnetic metals, the net moment's fall with pressure was within 12% of the measured one in two of them, but three times too small in YFe₂, and in 29 crystals whose d ln m/d ln V was 1 or more, another meta-GGA found no magnetic order in half, and typically differed by a factor of two in the rest."}, "notes": ["The remaining notes are on the crystal's structure and ground state.", "r²SCAN puts the magnetic metals Cr, Fe and Co too low in energy beside many of their compounds, so one that has been made can seem unstable, most of all where that element is among its competing phases.", "r²SCAN can give a metal moments that are too large, or that the real one lacks, and can choose the wrong order."], "caution": "Some of these results are doubtful; see the notes after them.", "values": {"log_moment_slope_with_log_volume": 0.98, "hydrostatic_bulk_modulus_GPa": 196}, "structure": {"cell": {"a": 3.026, "c": 14.426}, "sites": [["Fe", "1a", 0, 0, 0], ["Ru", "2g", 0, 0, 0.1898], ["Ru", "2g", 0, 0, 0.3973], ["Al", "1d", 0.5, 0.5, 0.5], ["Al", "2h", 0.5, 0.5, 0.0989], ["Al", "2h", 0.5, 0.5, 0.2963]], "relaxed_in": "r²SCAN", "starting_structure": "a calculated one from the Alexandria database"}, "ground_state": {"method": "r²SCAN", "program": "dft", "energy_above_hull_meV_per_atom": 49, "magnetic_order": "antiferromagnetic"}, "notes_on_the_results": {"notes": ["With 2% less and more volume (steps of 0.02 in ln V), and the shape and atoms relaxed, in the same magnetic order, the pressure changes by +4.09 and −3.75 GPa, which is a bulk modulus of 196 GPa. Each 1% of volume changes a by 0.35% and c by 0.30%.", "The integral of the spin density's size, which is 0.32 μB per atom, changes by −1.97% when squeezed and by +1.93% when stretched, so d ln m/d ln V is 0.98.", "Its elastic constants didn't settle whether the structure is mechanically stable, and these results are for it with its symmetry kept.", "The remaining notes are on the crystal's structure and ground state.", "In its magnetic order, a distortion strains the crystal by up to 0.3%, which is averaged out in the structure that is given."]}, "run_times": {"this_property": ["r²SCAN relaxation in a fixed cell, 6 runs (20 atoms, 336 k-points, spin-polarised): from 30 s to 50 s (both of those: 3 steps) on 16 vCPUs, summing to 4.1 min."]}}